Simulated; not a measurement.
{"formula": "Cs3SrCu2(SCN)7", "space_group": "I-42m", "property": "orbital make-up of the electronic states", "method": {"name": "r²SCAN, with Löwdin's projections of the states", "program": "our DFT code", "known_error": "In our tests on 61 crystals, our DFT code and VASP agreed within 0.05 eV on a centre and 1 point on a share nine times in ten, but another choice of orbitals often changes a share by 10 to 60% of itself, and typically moves a centre by 0.1 eV, or by 0.3 for an early metal's d and 0.7 for a metal's p."}, "notes": ["Our DFT code projects the states on free atoms' orbitals, made orthogonal by Löwdin's method, and our own script averages over energy, so counts and shares are approximate.", "A shell's centre is the mean energy of the middle 80% of its filled states, over all its element's atoms, and its marks are the means around their 10% and 90% points. Its count includes its share of the bonds, so a formally empty shell has one too.", "What a shell has below the lowest energy that is counted, as in the 2s bands of N, O and F, is left out, so its count can be short.", "Energies are from the valence-band top, and states are counted down to −12 eV, or −17 for Cs 5p. A shell may have gaps between its marks, so its centre is a mean and needn't be a level. Weight in a distant band can pull a mark far out, and the centre too.", "The shares of the highest filled and the lowest empty state are means over any states that are degenerate with them. Those within 0.3 eV can differ, since a flatter band nearby can outweigh that state.", "The rest of the states lies in shells that aren't named, such as most elements' outer s, or in no orbital, as between the atoms. Most metals' empty p shells aren't projected on, so their neighbours' counts and shares take in part of that weight.", "The empty d shell of Sr is projected on for the shares, and not for the counts.", "The empty d shell of Cs isn't projected on, so the other atoms' shares take in part of that weight.", "The d shell of Sr is wide enough to take in part of the neighbours' states, so its weight in the filled states can be too high.", "These states are calculated without spin–orbit coupling, which would split Cs 5p.", "The remaining notes are on the crystal's structure and ground state.", "r²SCAN puts Cu's and Ag's filled d levels too high, so such a compound's gap is typically 0.6 to 1.1 eV too narrow, and can close."], "structure": {"cell": {"a": 10.842, "c": 19.944}, "sites": [["Cs", "4c", 0, 0.5, 0], ["Cs", "8i", 0.2356, 0.2356, 0.2014], ["Sr", "4e", 0, 0, 0.4046], ["Cu", "8i", 0.1465, 0.1465, 0.9026], ["C", "4e", 0, 0, 0.2069], ["C", "8i", 0.2107, 0.2107, 0.5041], ["C", "16j", 0.0748, 0.316, 0.355], ["N", "4e", 0, 0, 0.2656], ["N", "8i", 0.1346, 0.1346, 0.4988], ["N", "16j", 0.0021, 0.2365, 0.3605], ["S", "4e", 0, 0, 0.1238], ["S", "8i", 0.1828, 0.1828, 0.0145], ["S", "16j", 0.0726, 0.3235, 0.848]], "relaxed_in": "r²SCAN", "starting_structure": "a calculated one from the Materials Project"}, "values": {"filled_shells": {"Cs 5p": {"electrons_per_atom": 6.0, "centre_eV": -8.2, "lower_mark_eV": -8.3, "upper_mark_eV": -7.4}, "Cu 3d": {"electrons_per_atom": 9.8, "centre_eV": -1.15, "lower_mark_eV": -2.7, "upper_mark_eV": -0.1}, "C 2p": {"electrons_per_atom": 2.2, "centre_eV": -4.91, "lower_mark_eV": -6.3, "upper_mark_eV": -3.9}, "N 2p": {"electrons_per_atom": 3.7, "centre_eV": -4.12, "lower_mark_eV": -5.7, "upper_mark_eV": -1.5}, "S 3p": {"electrons_per_atom": 4.4, "centre_eV": -3.44, "lower_mark_eV": -7.4, "upper_mark_eV": -0.6}}, "shares_within_0.3_eV_of_the_valence_band_top_percent": {"Cu 3d": 54, "S 3p": 32, "N 2p": 10, "C 2p": 1, "the rest": 3}, "shares_within_0.3_eV_of_the_conduction_band_bottom_percent": {"C 2p": 37, "N 2p": 26, "Sr 4d": 5, "S 3p": 2, "Cu 3d": 1, "the rest": 30}, "shares_of_the_highest_filled_state_percent": {"Cu 3d": 53, "S 3p": 34, "N 2p": 10, "C 2p": 1, "the rest": 2}, "shares_of_the_lowest_empty_state_percent": {"C 2p": 37, "N 2p": 22, "Sr 4d": 3, "S 3p": 1, "Cu 3d": 1, "the rest": 35}}, "ground_state": {"method": "r²SCAN", "program": "our DFT code", "energy_above_hull_meV_per_atom": 147, "magnetic_order": "none"}, "notes_on_the_results": {"notes": ["The highest energy at which Cs 5p holds most of the states is −8.08 eV, with no empty range between that and the next filled states."]}, "run_times": {"this_property": ["Our DFT code, r²SCAN single point with density of states, 2 runs (54 atoms, 3×3×3 k-mesh, 6×6×6 k-mesh for the density of states): 3.4 to 3.9 min each on 16 vCPUs (AMD EPYC).", "Of these, the runs added for the analysis of the shells (methods run: r²SCAN) used 62 vCPU-minutes.", "Of these, the runs added for the analysis of the band edges (methods run: r²SCAN) used 54 vCPU-minutes.", "A calculation may also rest on runs that weren't added for it."]}}